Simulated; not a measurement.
{"formula": "LuPdAs", "space_group": "P-62m", "property": "Seebeck coefficient against doping and temperature", "of": {"carriers": "holes"}, "method": {"name": "Boltzmann equation at a constant relaxation time, on r²SCAN's bands with spin–orbit coupling", "program": "The DFT code and BoltzTraP2 26.3.1", "known_error": "In our tests on six undoped semimetals at 300 K, it had the wrong sign in four, and missed the measured coefficients by 9 to 177 μV/K. In later tests with the DFT code on ScAs and WSi₂, whose bands overlap by over 1 eV, it had the right signs, and missed their small coefficients by up to 7 μV/K. Our only test on a doped crystal whose bands overlap by over 0.1 eV in r²SCAN was Cu₃SbSe₄, which is really a semiconductor, and there it missed measured coefficients by up to 340 μV/K."}, "notes": ["BoltzTraP2 interpolated the bands from 508 k-points that symmetry leaves distinct, and misses further points near the edges by about 2 meV.", "Each mass is that of one parabolic band with as many holes and the same conductivity or Seebeck coefficient. Those are of the holes alone, and count the undoped crystal's own among them.", "The values without an axis are for grains of all orientations side by side.", "While one sign of carrier conducts, the coefficient depends on how the relaxation time changes with energy, and not on its length. The second set of values has scattering in proportion to the density of states, which in doped crystals missed measurements by more, nearly always falling short, and sometimes had the wrong sign. Among undoped semimetals it had the measured sign in CoSi, NbP, NbAs, TaAs and ScAs, but on r²SCAN's bands not in Fe₂VAl.", "Doping only moves the Fermi level in the static crystal's bands, which is crude at 10²¹ per cm³. Phonon drag and polarons are left out, and whether the crystal can be so doped or so heated isn't calculated."], "caution": "Some of these results are doubtful; see the notes after them.", "structure": {"cell": {"a": 6.979, "c": 3.921}, "sites": [["Lu", "3f", 0.4028, 0, 0], ["Pd", "3g", 0.7333, 0, 0.5], ["As", "1a", 0, 0, 0], ["As", "2d", "1/3", "2/3", 0.5]], "relaxed_in": "r²SCAN", "starting_structure": "a calculated one from the Open Quantum Materials Database"}, "values": {"net_doping_per_cm3": [1e+18, 1e+19, 1e+20, 1e+21], "seebeck_coefficient_microvolt_per_K": {"300 K": [-7, -7, -2, 29], "600 K": [-1, -1, 5, 39], "900 K": [-3, -2, 4, 38]}, "seebeck_coefficient_with_scattering_by_density_of_states_microvolt_per_K": {"300 K": [-3, -3, -5, 48], "600 K": [0, 0, 3, 49], "900 K": [9, 9, 13, 44]}, "seebeck_coefficient_by_axis_microvolt_per_K": {"a": {"300 K": [-14, -14, -9, 25], "600 K": [-8, -7, -2, 25], "900 K": [-9, -8, -4, 19]}, "c": {"300 K": [-2, -2, 3, 32], "600 K": [4, 4, 11, 47], "900 K": [2, 2, 9, 49]}}, "conductivity_over_relaxation_time_1e18_per_ohm_m_s": {"300 K": [38, 38, 37, 55], "600 K": [42, 42, 42, 56], "900 K": [48, 48, 48, 58]}, "conductivity_over_relaxation_time_by_axis_1e18_per_ohm_m_s": {"a": {"300 K": [25, 24, 24, 33], "600 K": [27, 27, 27, 32], "900 K": [29, 29, 29, 32]}, "c": {"300 K": [64, 64, 64, 98], "600 K": [72, 72, 73, 100], "900 K": [84, 84, 84, 110]}}, "undoped_seebeck_coefficient_microvolt_per_K": {"300 K": -7, "600 K": -1, "900 K": -3}, "undoped_seebeck_coefficient_with_scattering_by_density_of_states_microvolt_per_K": {"300 K": -3, "600 K": 0, "900 K": 9}, "undoped_seebeck_coefficient_by_axis_microvolt_per_K": {"a": {"300 K": -14, "600 K": -8, "900 K": -9}, "c": {"300 K": -2, "600 K": 3, "900 K": 2}}, "undoped_conductivity_over_relaxation_time_1e18_per_ohm_m_s": {"300 K": 38, "600 K": 42, "900 K": 48}, "undoped_conductivity_over_relaxation_time_by_axis_1e18_per_ohm_m_s": {"a": {"300 K": 25, "600 K": 27, "900 K": 29}, "c": {"300 K": 64, "600 K": 72, "900 K": 84}}, "undoped_carriers_of_each_sign_per_cm3": {"300 K": 1.7e+20, "600 K": 2.6e+20, "900 K": 3.7e+20}, "fermi_level_below_the_valence_band_top_eV": {"300 K": [0.15, 0.15, 0.16, 0.29], "600 K": [0.14, 0.15, 0.16, 0.29], "900 K": [0.14, 0.14, 0.16, 0.29]}, "conductivity_mass_in_electron_masses": {"300 K": [0.21, 0.22, 0.24, 0.52], "600 K": [0.3, 0.3, 0.33, 0.54], "900 K": [0.4, 0.4, 0.41, 0.58]}, "seebeck_mass_in_electron_masses": {"300 K": [0.54, 0.54, 0.6, 1.1], "600 K": [0.72, 0.72, 0.76, 0.91], "900 K": [0.8, 0.8, 0.81, 0.83]}, "highest_power_factor_over_relaxation_time_1e10_W_per_m_K2_s": {"300 K": 4.9, "600 K": 8.3, "900 K": 8.3}, "doping_at_that_power_factor_per_cm3": {"300 K": 8e+20, "600 K": 1e+21, "900 K": 1e+21}, "seebeck_coefficient_at_that_power_factor_microvolt_per_K": {"300 K": 32, "600 K": 39, "900 K": 38}, "overlap_of_these_bands_eV": 0.24}, "ground_state": {"method": "r²SCAN", "program": "dft", "energy_above_hull_meV_per_atom": 27, "magnetic_order": "none"}, "notes_on_the_results": {"notes": ["The undoped crystal's own electrons and holes change the coefficient by 10 μV/K or more up to 10²⁰ per cm³ at 300 K, up to 10²¹ at 600 K and up to 10²¹ at 900 K, and the second set's often at heavier doping and lower temperature too. Those values, of which some even have their sign reversed, hang on the overlap, and on giving electrons and holes the same relaxation time. r²SCAN can close a real gap. HSE06 gives these bands no gap.", "The bands have an overlap of 0.24 eV, against an overlap of 0.26 eV without spin–orbit coupling. A narrow gap or an overlap can change much with the method, and these results with it.", "Within 0.3 eV of their top, the valence bands have maxima at a point near k = (0.1, 0.05, 0.11) (2 valleys, in one spin–orbit branch), at a point near k = (0.08, 0.07, 0.11) (2 valleys, in one spin–orbit branch, 0.02 eV lower), at a point near k = (0.37, 0.02, 0) (6 valleys, in one spin–orbit branch, 0.20 eV lower) and at a point near k = (0.38, 0, 0) (6 valleys, in one spin–orbit branch, 0.22 eV lower). Here k is in the reciprocal axes of the conventional cell. Valleys with a barrier of under 15 meV between them count as one. Where the coupling parts the spins, a valley that is named for a point may lie beside it.", "If the real crystal has a gap, even HSE06 may leave it too narrow or closed, since the structure was relaxed without one, which can move the bonds that set it.", "The undoped values hang on the overlap, and the coefficient above all on the assumption that electrons and holes have the same relaxation time. At 900 K the two sets disagree even in its sign, so the bands alone don't settle it.", "The highest power factor is sought among the dopings of 10¹⁷ to 10²¹ per cm³ that give the coefficient the carriers' own sign, and leave the Fermi level within 0.5 eV of the overlap. At 600 and 900 K it is still rising at one of those limits. At 300, 600 and 900 K its coefficient is under 100 μV/K in size, so the carriers' own conduction of heat would leave a poor thermoelectric.", "The remaining notes are on the crystal's structure and ground state.", "Another structure of this formula, one built by analogy with a form of TmPdAs, in space group Pnma, lies 12 meV per atom below the crystal."]}, "run_times": {"this_property": ["r²SCAN+SOC single point with band energies, 5 runs (9 atoms, 396 k-points): from 48 s (bands at 36 k-points) to 1.7 min (bands at 199 k-points) on 16 vCPUs, summing to 6.0 min.", "BoltzTraP2, band interpolation and Boltzmann transport (9 atoms, 16 bands, 508 irreducible k-points): 36 s on 4 vCPUs (AMD EPYC).", "BoltzTraP2, band interpolation and search for valleys (9 atoms, 16 bands, 508 irreducible k-points): 28 s on 4 vCPUs (AMD EPYC).", "Together these used 1.7 vCPU-hours."]}}